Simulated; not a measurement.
{"formula": "Pd2AuF8", "space_group": "C2/m", "property": "electronic permittivity and Born charges", "method": {"name": "HSE06 perturbation theory, with the ions held, on the structure from r²SCAN, in its magnetic order and averaged over that order's domains", "program": "dft", "known_error": "In our tests of HSE06 on 15 magnetic insulators, beside four in which it gave no value or didn't finish, the electronic permittivity was typically 6% from the measured one, and no crystal's mean error was much over 10%, except in two compounds of Eu, whose values were 20 and 51% too high, but no tested crystal had a moment on a 4d or 5d metal."}, "notes": ["The indices and the reflectance, at normal incidence, hold well below the gap and above the vibrations, and the polarisability is by Clausius and Mossotti's relation. A single permittivity is a mean over directions, and the single index and the reflectance follow from the mean electronic permittivity. The principal indices are listed lowest first, and the birefringence is their spread.", "Tensors have x along a and y in the plane of a and b, and a Born tensor is that of the atom at its site's listed position, with a row for each direction of the field. An element's sites are numbered in the structure's order.", "The structure's stability wasn't tested in HSE06.", "The values leave out spin–orbit coupling.", "The remaining notes are on the crystal's structure and ground state.", "r²SCAN can choose the wrong magnetic order, or give one to a crystal that really has none."], "caution": "Some of these results are doubtful; see the notes after them.", "values": {"electronic_permittivity": 4.52, "refractive_index": 2.13, "principal_refractive_indices": [2.003, 2.123, 2.245], "birefringence": 0.242, "reflectance_below_the_gap": 0.13, "electronic_polarisability_Å3_per_formula_unit": 20.3, "electronic_permittivity_tensor": [[4.44, 0, -0.17], [0, 5.04, 0], [-0.17, 0, 4.08]], "born_charges_e": [{"site": "Pd", "mean": 3.1, "tensor": [[2.93, 0, 0.02], [0, 3.56, 0], [-0.29, 0, 2.81]]}, {"site": "Au", "mean": 2.5, "tensor": [[2.14, 0, 0.7], [0, 3.71, 0], [0.37, 0, 1.65]]}, {"site": "F1", "mean": -0.76, "tensor": [[-1.49, 0, -0.17], [0, -0.4, 0], [-0.04, 0, -0.4]]}, {"site": "F2", "mean": -1.35, "tensor": [[-1.54, 0, -0.01], [0, -0.28, 0], [0.32, 0, -2.24]]}, {"site": "F3", "mean": -1.12, "tensor": [[-0.48, -0.62, -0.09], [-0.36, -2.37, -0.35], [-0.09, -0.25, -0.5]]}]}, "structure": {"cell": {"a": 10.446, "b": 6.773, "c": 4.449, "beta": 91.24}, "sites": [["Pd", "4i", 0.3914, 0, 0.7518], ["Au", "2a", 0, 0, 0], ["F", "4i", 0.2101, 0, 0.7598], ["F", "4i", 0.4136, 0, 0.2528], ["F", "8j", 0.1055, 0.2085, 0.252]], "relaxed_in": "r²SCAN", "starting_structure": "a calculated one from the Alexandria database"}, "ground_state": {"method": "r²SCAN", "program": "dft", "energy_above_hull_meV_per_atom": 98, "magnetic_order": "antiferromagnetic"}, "notes_on_the_results": {"notes": ["Where the gap without exact exchange is narrow or closed, as it is here, HSE06's electronic permittivity can be far off.", "The remaining notes are on the crystal's structure and ground state.", "In its magnetic order, a distortion strains the crystal by up to 0.4% and shifts atoms by up to 0.02 Å, which is averaged out in the structure that is given.", "Without a U, the gap in r²SCAN of a compound with moments on an open d shell can be several times too narrow."]}, "run_times": {"this_property": ["HSE06 single point (22 atoms, 36 k-points, spin-polarised): 65 s on 16 vCPUs (Intel Xeon).", "HSE06 DFPT permittivity and Born charges with their ground state (22 atoms, 36 k-points, further k-points of its own for the field's response, spin-polarised): 41 min on 32 vCPUs (Intel Xeon).", "Together these used 22 vCPU-hours."]}}